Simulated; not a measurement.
{"formula": "Ba6In2OF", "space_group": "Fm-3m", "property": "orbital make-up of the electronic states", "method": {"name": "r²SCAN+rVV10, with Löwdin's projections of the states", "program": "our DFT code", "known_error": "In our tests on 61 crystals, our DFT code and VASP agreed within 0.05 eV on a centre and 1 point on a share nine times in ten, but another choice of orbitals often changes a share by 10 to 60% of itself, and typically moves a centre by 0.1 eV, or by 0.3 for an early metal's d and 0.7 for a metal's p."}, "notes": ["Our DFT code projects the states on free atoms' orbitals, made orthogonal by Löwdin's method, and our own script averages over energy, so counts and shares are approximate.", "A shell's centre is the mean energy of the middle 80% of its filled states, over all its element's atoms, and its marks are the means around their 10% and 90% points. Its count includes its share of the bonds, so a formally empty shell has one too.", "What a shell has below the lowest energy that is counted, as in the 2s bands of N, O and F, is left out, so its count can be short.", "Energies are from the Fermi level, and states are counted down to −12 eV, or −17 for Ba 5p and In 5s. A shell may have gaps between its marks, so its centre is a mean and needn't be a level. Weight in a distant band can pull a mark far out, and the centre too.", "Densities of states are of both spins, and are converged to about 5%, except beside narrow peaks and in dips. Those at the Fermi level are averaged over about 0.1 eV, so beside a steep edge they take in its tail.", "The rest of the states lies in shells that aren't named, such as most elements' outer s, or in no orbital, as between the atoms. Most metals' empty p shells aren't projected on, so their neighbours' counts and shares take in part of that weight.", "The empty d shell of Ba is projected on for the shares, and not for the counts.", "The d shell of Ba is wide enough to take in part of the neighbours' states, so its weight at the Fermi level can be too high.", "These states are calculated without spin–orbit coupling, which would split Ba 5p and In 5p."], "values": {"filled_shells": {"Ba 5p": {"electrons_per_atom": 5.9, "centre_eV": -14.27, "lower_mark_eV": -14.8, "upper_mark_eV": -13.8}, "In 5s": {"electrons_per_atom": 1.6, "centre_eV": -4.62, "lower_mark_eV": -4.9, "upper_mark_eV": -4.3}, "In 5p": {"electrons_per_atom": 3.4, "centre_eV": -0.57, "lower_mark_eV": -1.2, "upper_mark_eV": -0.1}, "O 2p": {"electrons_per_atom": 5.3, "centre_eV": -4.26, "lower_mark_eV": -4.3, "upper_mark_eV": -4.2}, "F 2p": {"electrons_per_atom": 5.7, "centre_eV": -7.68, "lower_mark_eV": -7.7, "upper_mark_eV": -7.6}}, "states_at_the_fermi_level_per_eV_per_atom": 0.89, "mean_states_per_eV_per_atom_in_ranges_from_the_fermi_level": {"−1.5 to 0 eV": 0.71, "−0.3 to 0 eV": 1.09, "0 to 0.3 eV": 0.37, "0 to 1.5 eV": 0.62}, "shares_at_the_fermi_level_percent": {"Ba 5d": 52, "In 5p": 41, "the rest": 6}, "states_at_the_fermi_level_per_eV_per_atom_of_its_element": {"Ba 5d": 0.77, "In 5s": 0.018, "In 5p": 1.82, "O 2p": 0.01, "F 2p": 0.003}}, "structure": {"cell": {"a": 10.995}, "sites": [["Ba", "24e", 0.2439, 0, 0], ["In", "8c", 0.25, 0.25, 0.25], ["O", "4a", 0, 0, 0], ["F", "4b", 0.5, 0.5, 0.5]], "relaxed_in": "r²SCAN+rVV10", "starting_structure": "a calculated one from the Alexandria database"}, "ground_state": {"method": "r²SCAN+rVV10", "program": "our DFT code", "energy_above_hull_meV_per_atom": 10, "magnetic_order": "none"}, "notes_on_the_results": {"notes": ["Within 1.5 eV of the Fermi level the density of states, per eV and atom and averaged over about 0.1 eV, is highest (1.32) at +1.40 eV. Within 1.5 eV of the Fermi level it is lowest (0.17) at +0.25 eV."]}, "run_times": {"this_property": ["Our DFT code, r²SCAN+rVV10 single point with density of states, 2 runs (10 atoms, 6×6×6 k-mesh, 11×11×11 k-mesh for the density of states): 15 s each on 16 vCPUs (AMD EPYC).", "Of these, the runs added for the analysis of the shells (methods run: r²SCAN+rVV10) used 4.0 vCPU-minutes.", "Of these, the runs added for the analysis of the Fermi level (methods run: r²SCAN+rVV10) used 4.0 vCPU-minutes.", "A calculation may also rest on runs that weren't added for it."]}}